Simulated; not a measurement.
{"formula": "C4H8MgN2O8S", "space_group": "P-1", "property": "spin–orbit splittings at the band edges", "method": {"name": "r²SCAN with spin–orbit coupling", "program": "dft", "known_error": "In our tests on 11 semiconductors with no atom heavier than tellurium, r²SCAN's split-off energies were typically 5% under the measured ones (in Carrier and Wei, arXiv:cond-mat/0403409), while its gaps are usually too narrow, and its spin splittings have had only one test against measurement (Sakano et al., arXiv:1205.3005)."}, "notes": ["The bands, and so the gap, were made self-consistent with spin–orbit coupling, with no atom moved.", "The crystal has an inversion, which with time reversal keeps every level twofold, so no band's spins are split.", "Coordinates of k are in the reciprocal axes of the conventional cell.", "The remaining notes are on the crystal's structure and ground state.", "In a crystal of molecules, the gap in r²SCAN+rVV10 was typically 35 to 45% narrower than by G₀W₀ in our tests."], "values": {"r²SCAN_gap_without_the_coupling_eV": 3.59, "r²SCAN_gap_with_the_coupling_eV": 3.59, "valence_top_at": "Γ", "conduction_bottom_at": "zone-boundary point k = (0.5, 0, −0.5)", "valence_spin_splitting_meV": 0, "valence_spin_splitting_coefficient_α_eV_Å": 0, "conduction_spin_splitting_meV": 0, "conduction_spin_splitting_coefficient_α_eV_Å": 0}, "structure": {"cell": {"a": 7.834, "b": 7.904, "c": 9.151, "alpha": 104.35, "beta": 90.48, "gamma": 117.18}, "sites": [["N", "2i", -0.0034, 0.2382, 0.4971], ["N", "2i", 0.3084, 0.7491, 0.4663], ["H", "2i", 0.0126, 0.199, 0.1004], ["H", "2i", 0.1954, 0.413, 0.1492], ["H", "2i", 0.2498, 0.2644, 0.4638], ["H", "2i", 0.2478, 0.1098, 0.879], ["H", "2i", 0.38, 0.4912, 0.784], ["H", "2i", 0.3781, 0.0178, 0.9031], ["H", "2i", 0.3991, 0.6357, 0.9416], ["H", "2i", 0.4515, 0.2622, 0.4754], ["Mg", "2i", 0.3014, 0.1445, 0.1767], ["C", "2i", 0.0596, 0.7846, 0.3699], ["C", "2i", 0.0533, 0.18, 0.7407], ["C", "2i", 0.2357, 0.7769, 0.3486], ["C", "2i", 0.3361, 0.7935, 0.2084], ["O", "2i", 0.0405, 0.8996, 0.1625], ["O", "2i", 0.1337, 0.2824, 0.1693], ["O", "2i", 0.2282, 0.2292, 0.7318], ["O", "2i", 0.2685, 0.0348, 0.9419], ["O", "2i", 0.325, 0.6387, 0.1222], ["O", "2i", 0.3528, 0.2583, 0.4076], ["O", "2i", 0.4262, 0.9642, 0.1896], ["O", "2i", 0.4364, 0.6319, 0.839], ["S", "2i", 0.1639, 0.7382, 0.5962]], "relaxed_in": "r²SCAN+rVV10", "starting_structure": "a calculated one from the Materials Cloud three-dimensional crystals database, as copied in the data set Massive Atomic Diversity"}, "ground_state": {"method": "r²SCAN+rVV10", "program": "dft", "energy_above_hull_meV_per_atom": 133, "magnetic_order": "none"}, "notes_on_the_results": {"notes": ["Without the coupling, neither edge is a threefold level that lies clear of the other bands, so no split-off energy is given."]}, "run_times": {"this_property": ["r²SCAN single point, 2 runs (48 atoms): 11 s (3×3×3 k-mesh) and 24 s (80 k-points) on 16 vCPUs (Intel Xeon).", "r²SCAN single point with band energies, 2 runs (48 atoms, 3×3×3 k-mesh): 20 s (bands at 31 k-points) and 30 s (bands at 106 k-points) on 16 vCPUs (Intel Xeon).", "r²SCAN+SOC single point with band energies (48 atoms, 3×3×3 k-mesh, with a search for the band edges over many further k-points): 44 s on 16 vCPUs (Intel Xeon).", "Together these used 34 vCPU-minutes."]}}